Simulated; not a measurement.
{"formula": "Y4MgSe7", "space_group": "Cm", "property": "dielectric response", "method": {"name": "r²SCAN perturbation theory for the field, and r²SCAN+rVV10 finite displacements for the vibrations, at 0 K", "program": "dft", "known_error": "In our tests against measurements, in r²SCAN, electronic permittivities of main-group and closed-shell compounds were typically 4% too high (65 crystals)."}, "notes": ["In our tests on crystals that have gaps under 1.5 eV and no Pb or Bi, the electronic permittivity was up to 40% off.", "The indices and the reflectance, at normal incidence, hold well below the gap and above the vibrations, and the polarisability is by Clausius and Mossotti's relation. A single permittivity is a mean over directions, and the single index and the reflectance follow from the mean electronic permittivity. The principal indices are listed lowest first, and the birefringence is their spread.", "Tensors have x along a and y in the plane of a and b, and a Born tensor is that of the atom at its site's listed position, with a row for each direction of the field. An element's sites are numbered in the structure's order.", "The listed frequencies are harmonic, at Γ and transverse, with each degenerate set given once. Stability away from Γ wasn't calculated."], "caution": "Some of these results are doubtful; see the notes after them.", "values": {"static_permittivity": null, "electronic_permittivity": 7.23, "ionic_permittivity": null, "refractive_index": 2.69, "principal_refractive_indices": [2.64, 2.687, 2.74], "birefringence": 0.1, "reflectance_below_the_gap": 0.21, "electronic_polarisability_Å3_per_formula_unit": 48.1, "static_permittivity_tensor": null, "electronic_permittivity_tensor": [[7.12, 0, -0.12], [0, 7.51, 0], [-0.12, 0, 7.07]], "born_charges_e": [{"site": "Y1", "mean": 3.94, "tensor": [[4.38, 0, -0.82], [0, 4.08, 0], [-0.38, 0, 3.36]]}, {"site": "Y2", "mean": 3.86, "tensor": [[3.63, 0, 0.24], [0, 4.23, 0], [-0.03, 0, 3.73]]}, {"site": "Y3", "mean": 3.91, "tensor": [[3.7, 0, -0.05], [0, 4.46, 0], [0.02, 0, 3.57]]}, {"site": "Y4", "mean": 3.83, "tensor": [[3.34, 0, 0.06], [0, 4.46, 0], [-0.21, 0, 3.69]]}, {"site": "Mg", "mean": 2.58, "tensor": [[2.91, 0, 0.08], [0, 2.45, 0], [0.06, 0, 2.37]]}, {"site": "Se1", "mean": -2.46, "tensor": [[-2.56, 0, 0.25], [0, -2.31, 0], [0.32, 0, -2.51]]}, {"site": "Se2", "mean": -2.57, "tensor": [[-2.31, 0, 0.38], [0, -2.67, 0], [0.41, 0, -2.72]]}, {"site": "Se3", "mean": -2.56, "tensor": [[-2.64, 0, -0.4], [0, -3.03, 0], [-0.59, 0, -2.02]]}, {"site": "Se4", "mean": -2.68, "tensor": [[-2.63, 0, 0.28], [0, -3.23, 0], [0.43, 0, -2.19]]}, {"site": "Se5", "mean": -2.61, "tensor": [[-2.62, 0, -0.45], [0, -3.2, 0], [-0.67, 0, -2.0]]}, {"site": "Se6", "mean": -2.62, "tensor": [[-2.5, 0, 0.66], [0, -2.99, 0], [0.8, 0, -2.38]]}, {"site": "Se7", "mean": -2.62, "tensor": [[-2.69, 0, -0.23], [0, -2.26, 0], [-0.16, 0, -2.89]]}], "infrared_active_frequencies_cm-1": [18, 51, 67, 75, 77, 83, 93, 103, 104, 111, 119, 128, 133, 134, 142, 147, 151, 154, 161, 161, 164, 167, 177, 182, 187, 192, 193, 197, 202, 216, 226, 241, 250], "permittivity_that_each_adds": null, "other_optical_frequencies_cm-1": [], "highest_polar_longitudinal_frequency_cm-1": 275}, "structure": {"cell": {"a": 13.087, "b": 3.947, "c": 11.987, "beta": 105.2}, "sites": [["Y", "2a", 0, 0, 0], ["Y", "2a", 0.1191, 0, 0.4373], ["Y", "2a", 0.3066, 0, 0.2003], ["Y", "2a", 0.693, 0, 0.7956], ["Mg", "2a", 0.8896, 0, 0.583], ["Se", "2a", 0.0361, 0, 0.7827], ["Se", "2a", 0.2728, 0, 0.6521], ["Se", "2a", 0.3386, 0, 0.9531], ["Se", "2a", 0.507, 0, 0.5177], ["Se", "2a", 0.6611, 0, 0.056], ["Se", "2a", 0.7492, 0, 0.3647], ["Se", "2a", 0.9657, 0, 0.2215]], "relaxed_in": "r²SCAN+rVV10", "starting_structure": "a calculated one from the Alexandria database"}, "ground_state": {"method": "r²SCAN+rVV10", "program": "dft", "energy_above_hull_meV_per_atom": 15, "magnetic_order": "none"}, "notes_on_the_results": {"notes": ["The least direct gap is only 1.46 eV in r²SCAN+rVV10, whose gaps are usually too narrow, so the electronic permittivity and the figures that grow with it may be too large. In our tests r²SCAN's ε∞ was 7% above measurement in GaAs, but 29% in Cu₂O, whose band edge has d states.", "The static permittivity is too unsure to count as a result. A polar vibration, at 18 cm⁻¹, is too near zero to tell whether the crystal would distort, since for such a vibration a real frequency under 20 cm⁻¹ can't be told from an imaginary one. As calculated, the static permittivity would be 18.3 along b, and from 17.0 to 71.1 in the plane of a and c, with a mean of 35.5. The polar vibrations' mean frequency, weighted by what each adds and taken over inverse squares, is only roughly 21 cm⁻¹.", "The lowest optical vibration's kinetic energy is 70% Se and 29% Y, and the highest one's 71% Mg, 17% Se and 12% Y.", "The remaining notes are on the crystal's structure and ground state.", "At its size, the gap in r²SCAN+rVV10 is typically 20 to 40% too narrow, by our tests, and can be under half the real one."]}, "run_times": {"this_property": ["r²SCAN+rVV10 finite-difference Γ-point phonons with their ground state, 2 runs (12 atoms): 4.5 min (80 k-points) and 22 min (400 k-points) on 16 vCPUs.", "r²SCAN DFPT permittivity and Born charges with their ground state (12 atoms, 80 k-points, further k-points of its own for the field's response): 57 s on 16 vCPUs (Intel Xeon).", "Together these used 7.2 vCPU-hours."]}}